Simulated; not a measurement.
{"molecule": "Ru(CO)(N2)", "what": "How carbonyl(dinitrogen)ruthenium ionises, takes up an electron and breaks into ions, in the gas", "formula": "CN2ORu", "ligands": {"CO": "carbonyl", "N2": "dinitrogen"}, "about": "Each species is calculated as one molecule in vacuum, in its lowest form found. Molecules are chosen to fill series, and some have never been made.", "series": ["The ions of M(CO)(N2), in the gas", "The ions of Ru(CO)L (L neutral), in the gas", "The ions of Ru(CO)ₙ(N2), in the gas", "Ions by the loss of CO from M(CO)(N2), in the gas", "Ions by the loss of CO from Ru(CO)L (L neutral), in the gas", "Ions by the loss of CO from Ru(CO)ₙ(N2), in the gas", "Ions by the loss of N2 from M(CO)(N2), in the gas", "Ions by the loss of L from Ru(CO)L (L neutral), in the gas", "Ions by the loss of N2 from Ru(CO)ₙ(N2), in the gas"], "method": {"program": "PySCF 2.15.1, with density fitting. Our own code converges most of its orbitals, by direct minimisation, moves the atoms, and does some of its sums in a faster order.", "structures": "Relaxed in ωB97X-D3(BJ) and def2-TZVP (def2-SVP on C and H past 12 atoms), with core potentials beyond Kr, and with diffuse s and p functions for an anion. Differences of its forces gave the harmonic vibrations. Hirshfeld's charges and spins rest on spherical, spin-restricted Hartree–Fock atoms in their ground configurations, with fractional fillings.", "search": "A neutral's shapes, conformers and spins were searched with the learned potential OrbMol-v2, and then with DFT. Each ion was relaxed in its likely spins, first in def2-SVP, from the neutral's structure, from forms that the potential proposed and, with up to 8 atoms, from stretched and bent ones. It's the lowest form that any start reached, even if its bonds changed. Other isomers weren't searched for, and may lie lower.", "energies": "Differences of single points on those structures, with all electrons and scalar relativity (X2C), in x2c-TZVPPall with diffuse s, p and d functions (on H, x2c-TZVPall with a diffuse s). Each electronic state is the lowest found in ωB97X-D3(BJ), and the other methods start from it. Open shells are unrestricted, and so is a singlet where that was found to lower it. The main method is ωB97M-V, whose VV10 term is added after convergence, and B2GP-PLYP is a double hybrid. Each species has the spin that is lowest in ωB97M-V, unless all three other functionals put another lower. PBE0, and r²SCAN more so, tend to spread a hole or an extra electron too widely, which makes such ions too stable. An anion counts only if it holds its electron, in ωB97M-V and at its own structure, since the energy of one that doesn't depends on the basis.", "CCSD(T)": "On BHandHLYP's determinant of the same state, in x2c-QZVPPall with diffuse s to f functions (on H, x2c-TZVPPall with diffuse s and p). The empty orbitals are cut to the natural ones with fillings over about 10⁻⁴, and MP2 adds the rest. The valence is correlated, with the outer core of groups 1 to 12 and the filled d shell of groups 13 and 14. It isn't extrapolated to a complete basis.", "shared_terms": "Every method's value includes the same spin–orbit shift, from two-component X2C with Boettger's screening, in a split-valence basis, with 30% exact and 70% non-collinear Slater exchange, whose spin part is scaled where a transition metal's spin would otherwise change. In tests that scaling itself lowered a state by up to 0.14 eV (2% of an ionisation energy), and which states had it isn't recorded. The shift can also miss much of a degenerate level's lowering, which matters most in small radicals of heavy metals. Adiabatic values and thresholds are for 0 K, with the same unscaled zero-point energies. Vertical ones have none. An affinity is positive where the anion lies below the neutral.", "neutrals_whose_search_was_refined_in_PBE0-D3(BJ)_in_dft": ["CO", "N2"]}, "checks_against_measurements": ["On 24 measured vertical ionisation energies of transition metals' compounds (d⁰ and d¹⁰ halides and oxides, metallocenes and two carbonyls), ωB97M-V is off by a mean of 0.22 eV (2.3%), which passes the limit of 5% that was set beforehand, as do its trends. It had no case like this one, so this counts as unchecked.", "On 23 measured adiabatic ionisation energies of transition metals' compounds (small oxides, carbonyls, Cp compounds and three monofluorides), ωB97M-V is off by a mean of 0.22 eV (2.9%), which passes the limit of 5% that was set beforehand, as do its trends. It had no case like this one, so this counts as unchecked.", "On 36 measured adiabatic electron affinities of transition metals' compounds (mostly oxides and carbonyls, with only two halides), ωB97M-V is off by a mean of 0.20 eV (9.8%), which passes the limit of 12% that was set beforehand, as do its trends. It had no case like this one, so this counts as unchecked.", "On 14 measured vertical detachment energies (two thirds of them of metal halides' closed-shell anions), ωB97M-V is off by a mean of 0.13 eV (2.7%), but that is too few to judge. It gave no value for 1 more. Its mean signed error is -2.0%, and its largest is 0.22 eV. Its differences between related molecules are 17% off, and 5 of the 5 that are clearly not zero have the right sign. The other methods' mean errors are PBE0-D3(BJ) 11.1% on 14, r²SCAN-D4 15.0% on 14, B2GP-PLYP-D3(BJ) 5.4% on 14, CCSD(T) 1.2% on 14.", "On 16 measured thresholds of dissociative ionisation (of halomethanes, three hydrides and three carbonyls), ωB97M-V is off by a mean of 0.25 eV (2.1%), which passes the limit of 3% that was set beforehand, as do its trends. It had no case like this one, so this counts as unchecked.", "Vertical affinities and the other thresholds have no check of their own."], "check_of_the_search": "120 of these molecules, of up to 25 atoms, were drawn at random and calculated again from other starts, with twice the search. Of 63 main-group ones, 59 kept their ionisation energies and adiabatic affinity within 0.05 eV (about 0.5% of an ionisation energy), and in 1 a value changed by over 0.2 eV or only one search found the ion. Of 57 with a transition metal, 54 kept their ionisation energies and adiabatic affinity within 0.05 eV (about 0.5% of an ionisation energy), and in none a value changed by over 0.2 eV or only one search found the ion.", "check_in_a_second_code": "Psi4 1.11 repeated ωB97M-V's single points for 56 small molecules drawn at random, from its own first guess and with no search for the electronic state. Of 99 adiabatic ionisation energies and affinities, 88 agree within 0.02 eV (about 0.2% of an ionisation energy, or 1% of an affinity), and 9 differ by over 0.1 eV. In 8 of those Psi4's total energies are the higher, as they would be if it stopped in a higher state. The median difference is 0.3 meV. ", "doubts": ["Some of these results are doubtful; see the notes after them."], "ionisation": {"vertical_ionisation_energy": {"eV": {"ωB97M-V": 7.48, "PBE0-D3(BJ)": 7.63, "r²SCAN-D4": 7.84, "B2GP-PLYP-D3(BJ)": 7.68, "CCSD(T)": 7.45}, "agreement": "They agree on its sign, and span 0.39 eV (5% of ωB97M-V's).", "of_which_eV": {"spin–orbit": 0.02}}, "adiabatic_ionisation_energy": {"eV": {"ωB97M-V": 7.26, "PBE0-D3(BJ)": 7.53, "r²SCAN-D4": 7.8, "B2GP-PLYP-D3(BJ)": 7.57, "CCSD(T)": 7.34}, "agreement": "They agree on its sign, and span 0.54 eV (7% of ωB97M-V's).", "of_which_eV": {"zero-point": 0.0, "spin–orbit": 0.02}}, "the_ion's_relaxation_from_the_neutral's_structure_in_ωB97M-V_eV": -0.21, "the_orbital_that_is_emptied_in_ωB97M-V": {"percent_on": {"Ru 4d": 100}, "rms_radius_Å": 1.1, "without_that_electron_it_is_a": "quartet"}}, "attachment": {"vertical_electron_affinity": {"eV": {"ωB97M-V": 0.97, "PBE0-D3(BJ)": 1.09, "r²SCAN-D4": 1.27, "B2GP-PLYP-D3(BJ)": 1.37, "CCSD(T)": 1.37}, "agreement": "They agree on its sign, and span 0.40 eV (41% of ωB97M-V's).", "of_which_eV": {"spin–orbit": 0.01}}, "adiabatic_electron_affinity": {"eV": {"ωB97M-V": 1.06, "PBE0-D3(BJ)": 1.24, "r²SCAN-D4": 1.44, "B2GP-PLYP-D3(BJ)": 1.6, "CCSD(T)": 1.51}, "agreement": "They agree on its sign, and span 0.54 eV (51% of ωB97M-V's).", "of_which_eV": {"zero-point": 0.03, "spin–orbit": 0.01}}, "anion's_vertical_detachment_energy": {"eV": {"ωB97M-V": 1.16, "PBE0-D3(BJ)": 1.26, "r²SCAN-D4": 1.42, "B2GP-PLYP-D3(BJ)": 1.6, "CCSD(T)": 1.54}, "agreement": "They agree on its sign, and span 0.44 eV (38% of ωB97M-V's).", "of_which_eV": {"spin–orbit": 0.01}}, "the_ion's_relaxation_from_the_neutral's_structure_in_ωB97M-V_eV": -0.05, "the_extra_electron's_orbital_in_the_relaxed_anion_in_ωB97M-V": {"percent_on": {"Ru 5s": 56, "Ru 4d": 41}, "rms_radius_Å": 2.0, "without_that_electron_it_is_a": "triplet"}}, "breaking": {"a_threshold_is": "The least energy that an electron has to bring, for two parts at rest in their lowest forms. An ion can appear later than that, since no barrier or rate of breaking is calculated, and attachment happens only at the molecule's resonances, which aren't calculated either. A negative threshold means that the step gives out energy. To break a bond into neutrals or an ion pair, an electron usually has to excite the molecule first, which can take several eV more than the energy given. Only the breaks that are listed were calculated, and another, such as one within a ligand or the loss of H2 or HX, may need less.", "breaks": [{"parts": [{"species": "Ru(N2)", "name": "(dinitrogen)ruthenium", "spins": {"Ru(N2)": "triplet", "Ru(N2)⁺": "quartet", "Ru(N2)⁻": "doublet"}, "in_ωB97M-V_eV": {"adiabatic ionisation energy": 6.81, "adiabatic electron affinity": 0.69}}, {"species": "CO", "name": "carbon monoxide", "spins": {"CO": "singlet", "CO⁺": "doublet"}, "in_ωB97M-V_eV": {"adiabatic ionisation energy": 14.21}, "notes": ["No form of CO⁻ was found that holds its electron and lies less than 1 eV above CO, in ωB97X-D3(BJ) and without zero-point energy."]}], "thresholds": [{"bond dissociation energy at 0 K": "Ru(CO)(N2) → Ru(N2) + CO", "eV": {"ωB97M-V": 2.09, "PBE0-D3(BJ)": 2.39, "r²SCAN-D4": 2.55, "B2GP-PLYP-D3(BJ)": 2.36, "CCSD(T)": 2.27}, "agreement": "They agree on its sign, and span 0.46 eV (22% of ωB97M-V's).", "of_which_eV": {"zero-point": -0.08, "spin–orbit": 0.0}}, {"dissociative ionisation": "e⁻ + Ru(CO)(N2) → Ru(N2)⁺ + CO + 2 e⁻", "eV": {"ωB97M-V": 8.89, "PBE0-D3(BJ)": 9.53, "r²SCAN-D4": 10.01, "B2GP-PLYP-D3(BJ)": 9.48, "CCSD(T)": 9.21}, "agreement": "They agree on its sign, and span 1.12 eV (13% of ωB97M-V's).", "of_which_eV": {"zero-point": -0.1, "spin–orbit": 0.0}, "dissociation_energy_of_Ru(CO)(N2)⁺_into_these_in_ωB97M-V_eV": 1.63}, {"dissociative ionisation": "e⁻ + Ru(CO)(N2) → Ru(N2) + CO⁺ + 2 e⁻", "eV": {"ωB97M-V": 16.3, "PBE0-D3(BJ)": 16.36, "r²SCAN-D4": 16.38, "B2GP-PLYP-D3(BJ)": 16.39, "CCSD(T)": 16.27}, "agreement": "They agree on its sign, and span 0.12 eV (1% of ωB97M-V's).", "of_which_eV": {"zero-point": -0.08, "spin–orbit": 0.0}, "dissociation_energy_of_Ru(CO)(N2)⁺_into_these_in_ωB97M-V_eV": 9.04}, {"dissociative attachment": "e⁻ + Ru(CO)(N2) → Ru(N2)⁻ + CO", "eV": {"ωB97M-V": 1.39, "PBE0-D3(BJ)": 1.47, "r²SCAN-D4": 1.39, "B2GP-PLYP-D3(BJ)": 1.42, "CCSD(T)": 1.11}, "agreement": "They agree on its sign, and span 0.36 eV (26% of ωB97M-V's).", "of_which_eV": {"zero-point": -0.09, "spin–orbit": -0.01}, "dissociation_energy_of_Ru(CO)(N2)⁻_into_these_in_ωB97M-V_eV": 2.45}, {"ion pair": "e⁻ + Ru(CO)(N2) → Ru(N2)⁻ + CO⁺ + e⁻", "eV": {"ωB97M-V": 15.61, "PBE0-D3(BJ)": 15.45, "r²SCAN-D4": 15.22, "B2GP-PLYP-D3(BJ)": 15.44, "CCSD(T)": 15.11}, "agreement": "They agree on its sign, and span 0.50 eV (3% of ωB97M-V's).", "of_which_eV": {"zero-point": -0.08, "spin–orbit": -0.01}}]}, {"parts": [{"species": "Ru(CO)", "name": "carbonylruthenium", "spins": {"Ru(CO)": "triplet", "Ru(CO)⁺": "quartet", "Ru(CO)⁻": "doublet"}, "in_ωB97M-V_eV": {"adiabatic ionisation energy": 7.4, "adiabatic electron affinity": 0.92}}, {"species": "N2", "name": "nitrogen", "spins": {"N2": "singlet", "N2⁺": "doublet"}, "in_ωB97M-V_eV": {"adiabatic ionisation energy": 15.95}, "notes": ["No form of N2⁻ was found that holds its electron and lies less than 1 eV above N2, in ωB97X-D3(BJ) and without zero-point energy."]}], "thresholds": [{"bond dissociation energy at 0 K": "Ru(CO)(N2) → Ru(CO) + N2", "eV": {"ωB97M-V": 0.76, "PBE0-D3(BJ)": 0.96, "r²SCAN-D4": 1.09, "B2GP-PLYP-D3(BJ)": 0.92, "CCSD(T)": 0.8}, "agreement": "They agree on its sign, and span 0.33 eV (43% of ωB97M-V's).", "of_which_eV": {"zero-point": -0.07, "spin–orbit": 0.0}}, {"dissociative ionisation": "e⁻ + Ru(CO)(N2) → Ru(CO)⁺ + N2 + 2 e⁻", "eV": {"ωB97M-V": 8.16, "PBE0-D3(BJ)": 8.55, "r²SCAN-D4": 8.88, "B2GP-PLYP-D3(BJ)": 8.6, "CCSD(T)": 8.33}, "agreement": "They agree on its sign, and span 0.72 eV (9% of ωB97M-V's).", "of_which_eV": {"zero-point": -0.07, "spin–orbit": 0.02}, "dissociation_energy_of_Ru(CO)(N2)⁺_into_these_in_ωB97M-V_eV": 0.9}, {"dissociative ionisation": "e⁻ + Ru(CO)(N2) → Ru(CO) + N2⁺ + 2 e⁻", "eV": {"ωB97M-V": 16.72, "PBE0-D3(BJ)": 16.69, "r²SCAN-D4": 16.65, "B2GP-PLYP-D3(BJ)": 16.48, "CCSD(T)": 16.35}, "agreement": "They agree on its sign, and span 0.37 eV (2% of ωB97M-V's).", "of_which_eV": {"zero-point": -0.08, "spin–orbit": 0.0}, "dissociation_energy_of_Ru(CO)(N2)⁺_into_these_in_ωB97M-V_eV": 9.46}, {"dissociative attachment": "e⁻ + Ru(CO)(N2) → Ru(CO)⁻ + N2", "eV": {"ωB97M-V": -0.15, "PBE0-D3(BJ)": -0.07, "r²SCAN-D4": -0.11, "B2GP-PLYP-D3(BJ)": -0.16, "CCSD(T)": -0.53}, "agreement": "They agree on its sign, and span 0.46 eV (307% of ωB97M-V's).", "of_which_eV": {"zero-point": -0.08, "spin–orbit": 0.0}, "dissociation_energy_of_Ru(CO)(N2)⁻_into_these_in_ωB97M-V_eV": 0.9}, {"ion pair": "e⁻ + Ru(CO)(N2) → Ru(CO)⁻ + N2⁺ + e⁻", "eV": {"ωB97M-V": 15.8, "PBE0-D3(BJ)": 15.66, "r²SCAN-D4": 15.45, "B2GP-PLYP-D3(BJ)": 15.41, "CCSD(T)": 15.01}, "agreement": "They agree on its sign, and span 0.79 eV (5% of ωB97M-V's).", "of_which_eV": {"zero-point": -0.08, "spin–orbit": 0.0}}]}], "notes": ["In ωB97M-V the lowest dissociative ionisation here is e⁻ + Ru(CO)(N2) → Ru(CO)⁺ + N2 + 2 e⁻, at 8.16 eV. It's the lowest in the other methods too.", "In ωB97M-V the lowest dissociative attachment here is e⁻ + Ru(CO)(N2) → Ru(CO)⁻ + N2, at -0.15 eV. It's the lowest in the other methods too."]}, "structures": [{"species": "Ru(CO)(N2)", "spin": "triplet", "⟨S²⟩_in_ωB97M-V": 2.01, "spins_relaxed": ["singlet", "triplet"], "electronic_energies_of_other_low_spins_over_this_one_eV": {"singlet": {"ωB97M-V": 0.3, "PBE0-D3(BJ)": 0.34, "r²SCAN-D4": 0.37, "B2GP-PLYP-D3(BJ)": 0.33, "note": "This is a mixture of spins (⟨S²⟩ is 1.00 in ωB97M-V), so the pure singlet's gap may differ much. It's probably about twice as large."}}, "starts_relaxed": {"by the learned potential": 34, "by DFT": 10}, "in_ωB97X-D3(BJ)": {"parts": [{"part": "Ru", "count": 1, "Hirshfeld_charge_e": 0.14, "Hirshfeld_spin": 1.96}, {"part": "CO", "count": 1, "distances_Å": {"Ru–C": 1.879}, "Hirshfeld_charge_e": -0.15, "Hirshfeld_spin": 0.02}, {"part": "N2", "count": 1, "distances_Å": {"Ru–N": 2.048}, "Hirshfeld_charge_e": 0.01, "Hirshfeld_spin": 0.02}], "angles_degrees": {"C–Ru–N": [180]}, "zero_point_energy_eV": 0.432, "harmonic_wavenumbers_cm⁻¹": "62 65 281 283 312 479 492 494 2088 2407", "atoms_Å": "Ru 0.000 0.000 0.000; C 1.760 -0.150 0.640; O 2.834 -0.241 1.031; N -1.919 0.163 -0.697; N -2.947 0.250 -1.071"}}, {"species": "Ru(CO)(N2)⁺", "spin": "quartet", "⟨S²⟩_in_ωB97M-V": 3.76, "spins_relaxed": ["doublet", "quartet"], "electronic_energies_of_other_low_spins_over_this_one_eV": {"doublet": {"ωB97M-V": 0.2, "PBE0-D3(BJ)": 0.23, "r²SCAN-D4": 0.13, "B2GP-PLYP-D3(BJ)": 0.28}}, "starts_relaxed": {"by the learned potential": 32, "by DFT": 10}, "in_ωB97X-D3(BJ)": {"parts": [{"part": "Ru", "count": 1, "Hirshfeld_charge_e": 0.7, "Hirshfeld_spin": 2.96}, {"part": "CO", "count": 1, "distances_Å": {"Ru–C": 1.979}, "Hirshfeld_charge_e": 0.13, "Hirshfeld_spin": 0.02}, {"part": "N2", "count": 1, "distances_Å": {"Ru–N": 2.142}, "Hirshfeld_charge_e": 0.17, "Hirshfeld_spin": 0.02}], "angles_degrees": {"C–Ru–N": [180]}, "zero_point_energy_eV": 0.431, "harmonic_wavenumbers_cm⁻¹": "78 81 257 260 274 385 426 428 2273 2494", "atoms_Å": "Ru 0.000 0.000 0.000; C 1.851 -0.136 0.686; O 2.900 -0.213 1.075; N -2.004 0.147 -0.742; N -3.024 0.221 -1.121"}}, {"species": "Ru(CO)(N2)⁻", "spin": "doublet", "⟨S²⟩_in_ωB97M-V": 0.76, "spins_relaxed": ["doublet", "quartet"], "starts_relaxed": {"by the learned potential": 18, "by DFT": 10}, "in_ωB97X-D3(BJ)": {"parts": [{"part": "Ru", "count": 1, "Hirshfeld_charge_e": -0.4, "Hirshfeld_spin": 1.07}, {"part": "CO", "count": 1, "distances_Å": {"Ru–C": 1.84}, "Hirshfeld_charge_e": -0.41, "Hirshfeld_spin": -0.05}, {"part": "N2", "count": 1, "distances_Å": {"Ru–N": 1.967}, "Hirshfeld_charge_e": -0.2, "Hirshfeld_spin": -0.02}], "angles_degrees": {"C–Ru–N": [179]}, "zero_point_energy_eV": 0.401, "harmonic_wavenumbers_cm⁻¹": "19 26 234 236 384 405 407 530 1937 2293", "atoms_Å": "Ru 0.000 0.000 0.000; C 1.726 -0.116 0.624; O 2.822 -0.181 1.022; N -1.846 0.167 -0.659; N -2.885 0.265 -1.029"}}], "notes_on_the_results": {"doubts": ["ωB97M-V is 0.79 eV from CCSD(T) for e⁻ + Ru(CO)(N2) → Ru(CO)⁻ + N2⁺ + e⁻ (and over 0.35 eV for the anion's vertical detachment energy, the vertical electron affinity, the adiabatic electron affinity and 3 more thresholds), so the main value is unsure.", "CCSD(T) is unsure, since its triples move it by 0.63 eV for e⁻ + Ru(CO)(N2) → Ru(N2)⁺ + CO + 2 e⁻.", "In ωB97M-V, Ru(N2)⁻ is a mixture of spins (⟨S²⟩ is 1.14, against 0.75 for a pure doublet), and no energy is corrected for that.", "In the reference determinant of CCSD(T), Ru(CO)⁻ is a mixture of spins (⟨S²⟩ is 1.14, against 0.75 for a pure doublet), which makes CCSD(T) and B2GP-PLYP-D3(BJ) less sure."]}, "run_times": ["search over shapes, conformers and spins, with the learned potential OrbMol-v2, 3 runs (3 to 5 atoms): 12 to 18 s each on 4 vCPUs (AMD EPYC, Intel Xeon).", "ωB97X-D3(BJ) relaxations of a neutral species, with its vibrations, and its single points in four functionals and with spin–orbit coupling, and its ions at that structure, its Hartree–Fock orbitals and its dipole in small fields, in PySCF, 5 runs (2 to 5 atoms): 21 to 991 s each on 4 vCPUs (AMD EPYC, Intel Xeon).", "CCSD(T) in a quadruple-zeta basis, in PySCF, 6 runs (5 atoms): 554 to 846 s each on 16 vCPUs (AMD EPYC).", "search over the ions' shapes, conformers and spins, with the learned potential OrbMol-v2, 3 runs (3 to 5 atoms): 22 to 33 s each on 4 vCPUs (AMD EPYC).", "ωB97X-D3(BJ) relaxations of a cation, with its vibrations, and its single points in four functionals and with spin–orbit coupling, in PySCF, 5 runs (2 to 5 atoms): 26 to 780 s each on 4 vCPUs (AMD EPYC, Intel Xeon).", "ωB97X-D3(BJ) relaxations of an anion, with its vibrations, and its single points in four functionals and with spin–orbit coupling, in PySCF, 3 runs (3 to 5 atoms): 400 to 1,058 s each on 4 vCPUs (AMD EPYC).", "CCSD(T) in a quadruple-zeta basis, in PySCF, 6 runs (3 atoms): 122 to 565 s each on 8 vCPUs (AMD EPYC, Intel Xeon).", "CCSD(T) in a quadruple-zeta basis, in PySCF, 4 runs (2 atoms): 7 to 13 s each on 4 vCPUs (AMD EPYC).", "ωB97X-D3(BJ) relaxations of an anion, in PySCF, 2 runs (2 atoms): 14 s each on 4 vCPUs (AMD EPYC)."]}